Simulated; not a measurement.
{"formula": "MgZnGa2", "space_group": "Cmcm", "property": "orbital make-up of the electronic states", "method": {"name": "r²SCAN, with Löwdin's projections of the states", "program": "our DFT code", "known_error": "In our tests on 61 crystals, our DFT code and VASP agreed within 0.05 eV on a centre and 1 point on a share nine times in ten, but another choice of orbitals often changes a share by 10 to 60% of itself, and typically moves a centre by 0.1 eV, or by 0.3 for an early metal's d and 0.7 for a metal's p."}, "notes": ["Our DFT code projects the states on free atoms' orbitals, made orthogonal by Löwdin's method, and our own script averages over energy, so counts and shares are approximate.", "A shell's centre is the mean energy of the middle 80% of its filled states, over all its element's atoms, and its marks are the means around their 10% and 90% points. Its count includes its share of the bonds, so a formally empty shell has one too.", "In our tests against measurement (in arXiv:1505.05245 and arXiv:2007.11150), r²SCAN put the d states of Zn and Cd 1.6 to 3.2 eV too high.", "Energies are from the Fermi level, and states are counted down to −17 eV. A shell may have gaps between its marks, so its centre is a mean and needn't be a level. Weight in a distant band can pull a mark far out, and the centre too.", "Densities of states are of both spins, and are converged to about 5%, except beside narrow peaks and in dips. Those at the Fermi level are averaged over about 0.1 eV, so beside a steep edge they take in its tail.", "The rest of the states lies in shells that aren't named, such as most elements' outer s, or in no orbital, as between the atoms. Most metals' empty p shells aren't projected on, so their neighbours' counts and shares take in part of that weight."], "values": {"filled_shells": {"Zn 3d": {"electrons_per_atom": 9.9, "centre_eV": -8.03, "lower_mark_eV": -8.3, "upper_mark_eV": -7.7}, "Ga 4s": {"electrons_per_atom": 1.4, "centre_eV": -6.56, "lower_mark_eV": -10.0, "upper_mark_eV": -1.7}, "Ga 4p": {"electrons_per_atom": 2.8, "centre_eV": -3.71, "lower_mark_eV": -8.3, "upper_mark_eV": -0.9}}, "states_at_the_fermi_level_per_eV_per_atom": 0.27, "mean_states_per_eV_per_atom_in_ranges_from_the_fermi_level": {"−1.5 to 0 eV": 0.27, "−0.3 to 0 eV": 0.29, "0 to 0.3 eV": 0.27, "0 to 1.5 eV": 0.33}, "shares_at_the_fermi_level_percent": {"Ga 4p": 56, "Ga 4s": 17, "Zn 3d": 1, "the rest": 26}, "states_at_the_fermi_level_per_eV_per_atom_of_its_element": {"Zn 3d": 0.012, "Ga 4s": 0.092, "Ga 4p": 0.3}}, "structure": {"cell": {"a": 4.14, "b": 10.229, "c": 6.619}, "sites": [["Mg", "4c", 0, 0.0661, 0.25], ["Zn", "4c", 0, 0.7816, 0.25], ["Ga", "8f", 0, 0.3761, 0.0512]], "relaxed_in": "r²SCAN", "starting_structure": "a calculated one from the Alexandria database"}, "ground_state": {"method": "r²SCAN", "program": "our DFT code", "energy_above_hull_meV_per_atom": 56, "magnetic_order": "none"}, "notes_on_the_results": {"notes": ["Within 1.5 eV of the Fermi level the density of states, per eV and atom and averaged over about 0.1 eV, is highest (0.44) at the upper end of that range. Within 1.5 eV of the Fermi level it is lowest (0.23) at −0.90 eV.", "The remaining notes are on the crystal's structure and ground state.", "Another structure of this formula, one from Alexandria in space group Pnma, lies 20 meV per atom below the crystal."]}, "run_times": {"this_property": ["Our DFT code, r²SCAN single point with density of states (8 atoms, 486 k-points, 2,890-point k-mesh for the density of states): 23 s on 16 vCPUs (Intel Xeon)."]}}